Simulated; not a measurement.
{"formula": "Na6InF12", "space_group": "R-3", "property": "magnetic ground state among collinear orders", "method": {"name": "r²SCAN", "program": "dft", "known_error": "On insulators without a U in our tests, it told rightly whether a magnet has a net moment or is an antiferromagnet in 124 of 135, missed measured ordered moments by 0.4 μB on average, and gave an order to 9 of 22 that really have none. Its competing phases and elements may have used any of our builds. Put on one zero, their energies agreed within 0.13 meV per atom in nine of ten, but about one magnetic run in fifty ended in another state."}, "notes": ["The moments are spins alone, and a site's is that within a sphere whose radius is about 0.4 of its atom's shortest bond.", "A label such as F2 counts that element's sites, in the structure's order.", "Where the moments lie on non-metals, the gap in r²SCAN can be far narrower than a hybrid functional's."], "caution": "Some of these results are doubtful; see the notes after them.", "values": {"magnetic_order": "ferromagnetic", "kind_of_order_is_decided_in_this_method": true, "net_moment_μB_per_formula_unit": 3.0, "magnetisation_T": 0.13, "site_moments_μB": {"F2": 0.48}, "list_of_orders": [{"order": "parallel spins", "energy_meV_per_magnetic_atom": 0}, {"order": "spins opposed in 1/3 of the F2–F2 pairs at 2.98 Å, 1/3 at 3.78 Å and 1/3 at 4.82 Å", "energy_meV_per_magnetic_atom": 0.7}, {"order": "spins opposed in 1/3 of the F2–F2 pairs at 2.98 Å, 2/3 at 3.78 Å and all at 4.82 Å", "energy_meV_per_magnetic_atom": 0.8}, {"order": "spins opposed in 2/3 of the F2–F2 pairs at 2.98 Å, 2/3 at 3.78 Å and 1/3 at 4.82 Å", "energy_meV_per_magnetic_atom": 1.4}]}, "structure": {"cell": {"a": 9.989, "c": 9.146}, "sites": [["Na", "18f", 0.0572, 0.4725, 0.3221], ["In", "3a", 0, 0, 0], ["F", "18f", 0.0411, 0.1972, 0.8871], ["F", "18f", 0.081, 0.2477, 0.3891]], "relaxed_in": "r²SCAN", "starting_structure": "a calculated one from the Alexandria database"}, "ground_state": {"method": "r²SCAN", "program": "dft", "energy_above_hull_meV_per_atom": 31}, "notes_on_the_results": {"notes": ["By their coarse meshes of k-points, the list's energies can be several meV off.", "This is the lowest state found from 16 collinear starts. The list's distances and energies, per magnetic atom, are from rougher runs with fewer k-points, on the structure relaxed from parallel spins. With the full k-points, and relaxed only where that promised a gain, the best other state lies 0.7 meV per magnetic atom higher. The list leaves out further states, from +1.5 up. The atoms that count as magnetic here are half of the F."]}}